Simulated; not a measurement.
{"formula": "Na2CoO3", "space_group": "C2/m", "property": "orbital make-up of the electronic states", "method": {"name": "r²SCAN+U (U = 2.3 eV on Co), with Löwdin's projections of the states", "program": "our DFT code", "known_error": "In our tests on eleven compounds of Cr to Ni, VASP's U, which acts on other orbitals than our DFT code's, gave the d states 1 to 9 points more of the valence edge, in one made the lowest empty state another band's, and moved the d states' centre up by up to 0.4 eV and the anion's p down by up to 0.6 in the five where those were compared, while another choice of orbitals often changes a share by 10 to 60% of itself."}, "notes": ["Our DFT code projects the states on free atoms' orbitals, made orthogonal by Löwdin's method, and our own script averages over energy, so counts and shares are approximate.", "A shell's centre is the mean energy of the middle 80% of its filled states, over all its element's atoms, and its marks are the means around their 10% and 90% points. Its count includes its share of the bonds, so a formally empty shell has one too.", "What a shell has below the lowest energy that is counted, as in the 2s bands of N, O and F, is left out, so its count can be short.", "Energies are from the valence-band top, and states are counted down to −12 eV. A shell may have gaps between its marks, so its centre is a mean and needn't be a level. Weight in a distant band can pull a mark far out, and the centre too.", "The U lowers the filled states of the shell that it acts on and raises the empty ones, so these figures depend on its size.", "The shares of the highest filled and the lowest empty state are means over any states that are degenerate with them. Those within 0.3 eV can differ, since a flatter band nearby can outweigh that state.", "The rest of the states lies in shells that aren't named, such as most elements' outer s, or in no orbital, as between the atoms. Most metals' empty p shells aren't projected on, so their neighbours' counts and shares take in part of that weight.", "The remaining notes are on the crystal's structure and ground state.", "In our tests on oxides, the gap in r²SCAN with a U missed measured ones by 0.5 eV on average, and was about as often too wide as too narrow.", "r²SCAN+U can choose the wrong magnetic order, or give one to a crystal that really has none."], "caution": "The crystal's structure or ground state is in some doubt; see the notes after the results.", "values": {"filled_shells": {"Co 3d": {"electrons_per_atom": 6.9, "centre_eV": -3.33, "lower_mark_eV": -5.4, "upper_mark_eV": -0.8}, "O 2p": {"electrons_per_atom": 5.0, "centre_eV": -2.47, "lower_mark_eV": -4.9, "upper_mark_eV": -0.6}}, "shares_within_0.3_eV_of_the_valence_band_top_percent": {"O 2p": 67, "Co 3d": 31, "the rest": 2}, "shares_within_0.3_eV_of_the_conduction_band_bottom_percent": {"Co 3d": 61, "O 2p": 35, "the rest": 5}, "shares_of_the_highest_filled_state_percent": {"O 2p": 64, "Co 3d": 34, "the rest": 1}, "shares_of_the_lowest_empty_state_percent": {"Co 3d": 56, "O 2p": 33, "the rest": 10}}, "structure": {"cell": {"a": 5.151, "b": 8.874, "c": 5.576, "beta": 108.92}, "sites": [["Na", "2a", 0, 0, 0], ["Na", "2d", 0, 0.5, 0.5], ["Na", "4g", 0, 0.344, 0], ["Co", "4h", 0, 0.1711, 0.5], ["O", "4i", 0.1894, 0, 0.6973], ["O", "8j", 0.2502, 0.1916, 0.3008]], "relaxed_in": "r²SCAN+U (U = 2.3 eV on Co)", "starting_structure": "a calculated one from the Alexandria database"}, "ground_state": {"method": "r²SCAN+U", "program": "our DFT code", "energy_above_hull_meV_per_atom": 43, "magnetic_order": "antiferromagnetic"}, "notes_on_the_results": {"notes": ["The remaining notes are on the crystal's structure and ground state.", "The electrons with a U may settle in several states, and this is the lowest that a search found in this cell."]}, "run_times": {"this_property": ["Our DFT code, r²SCAN+U single point with density of states (12 atoms, 180 k-points, 1,859-point k-mesh for the density of states, spin-polarised): 2.4 min on 16 vCPUs (Intel Xeon)."]}}